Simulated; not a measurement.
{"formula": "Y2FeB10", "space_group": "Pbam", "property": "optical response and colour of a metal", "method": {"name": "r²SCAN", "program": "dft", "known_error": "In our tests on 21 metals, its reflectance near 633 nm missed the measured one by 4 percentage points in the median, but by 19 to 28 in copper, TiN and AuAl₂, and in an earlier test by 38 in VN."}, "notes": ["The spectrum is that of independent particles, without local fields or spin–orbit coupling. The free electrons' damping isn't calculated, but taken as 0.1 eV. The transitions between bands are smeared by 0.1 eV, and their lifetimes, which would smooth peaks and dips, are left out.", "A reflectance is a flat surface's at normal incidence, and the colour is that of its mirror reflection in daylight. They and ε are means over polarisations. The film is free-standing and has that mean ε, and the sunlight is AM1.5G. The sphere is far smaller than the wavelength, and a value for a range is a mean over photon energy.", "The lowest plasmon is taken as the first energy at which ε₁ rises through zero with an ε₂ under 2, or under 5 if that zero is sharp. The strongest peak of energy loss can lie far higher. Over 8 eV ε₁ often grazes zero, so the plasmon can be many eV wide, and another zero could have counted. Its energy hasn't been tested against measurement.", "The remaining notes are on the crystal's structure and ground state.", "r²SCAN puts the magnetic metals Cr, Fe and Co too low in energy beside many of their compounds, so one that has been made can seem unstable, most of all where that element is among its competing phases."], "values": {"unscreened_plasma_energy_of_free_electrons_eV": 2.47, "least_unscreened_plasma_energy_over_polarisations_eV": 1.89, "polarisation_of_plasmon_and_onset": "along c", "lowest_plasmon_eV": 20.41, "interband_onset_eV": null, "reflectance_percent": {"450 nm": 40, "550 nm": 39, "633 nm": 39, "650 nm": 38}, "permittivity_at_633_nm": {"ε1": 12, "ε2": 11}, "interband_ε2": {"0.5 eV": 8.1, "0.75 eV": 11, "1 eV": 11, "1.25 eV": 9.2, "1.5 eV": 7.9, "2 eV": 11, "3 eV": 12, "5 eV": 9.4}, "colour_CIELAB": {"L*": 69, "a*": 1, "b*": -1, "C*": 1}, "sunlight_absorbed_by_an_opaque_piece_percent": 61, "daylight_through_a_10_nm_film_percent": 34, "width_of_hyperbolic_range_eV": 0.15, "absorption_of_a_small_sphere_in_water_um2_per_um3": {"400 to 700 nm": 10, "700 to 1350 nm": 5.7}, "mean_interband_ε2_from_800_to_2500_nm": 9.6}, "structure": {"cell": {"a": 5.566, "b": 11.073, "c": 4.141}, "sites": [["Y", "4g", 0.2153, 0.3711, 0], ["Fe", "2b", 0, 0, 0.5], ["B", "4h", 0.0317, 0.1855, 0.5], ["B", "4h", 0.1289, 0.5391, 0.5], ["B", "4h", 0.1561, 0.6982, 0.5], ["B", "8i", 0.2037, 0.1132, 0.2014]], "relaxed_in": "r²SCAN", "starting_structure": "a calculated one from the Alexandria database"}, "ground_state": {"method": "r²SCAN", "program": "dft", "energy_above_hull_meV_per_atom": 18, "magnetic_order": "none"}, "notes_on_the_results": {"notes": ["The free electrons' plasma energy is 2.47 eV (2.3 along a, 1.9 along b and 3.1 along c). The plasmon is given for light polarised along c, where the crystal conducts best. That polarisation's ε₁ first rises through zero at 1.02 eV, but with an ε₂ of 7.6 that is too damped to count as a plasmon. The lowest zero that is sharp, or has little loss, is the plasmon at 20.41 eV.", "Up to 8 eV, the mean ε₂ of the transitions between bands has local peaks of 13 at 0.9 eV and 13 at 2.9 eV. For light polarised along c, the ε₂ of the transitions between bands is already over 1 at 0.3 eV, the lowest energy that is looked at, so no onset is given. A clear window, in which it stays under 1 just above the plasmon, is looked for only where the plasmon lies under 5 eV.", "At 633 nm, depending on the polarisation, it reflects 40% along a, 42% along b and 34% along c, a contrast of 8 points.", "Between 0.5 and 5 eV, a small sphere of it in water absorbs with its most prominent peak at 1.02 eV, where its cross-section for each volume is 6.5 μm² per μm³ and ε is 0.08 + 7.5i for the polarisation that absorbs most. By 5 eV that cross-section has risen further, to 38. The sphere's plasmon needs ε₁ near −3.5 and a small ε₂.", "From 0.52 eV to 0.67 eV the crystal is hyperbolic: ε₁ is negative for one polarisation and positive for another, and in both larger in size than ε₂. The loss matters least at 0.57 eV, where ε is 6.9 + 6.9i along a, 12 + 9.1i along b and −23 + 17i along c. Its lower end is set by the positive ε₁, and just beyond it ε is 8.8 + 9.1i along b. Its upper end is set by the negative ε₁, and just beyond it ε is −13 + 13i along c."]}, "run_times": {"this_property": ["r²SCAN single point with independent-particle optics (26 atoms, 240 k-points, 120-point k-mesh for the optics, 187 bands, k·p interpolation between the k-points): 38 s on 16 vCPUs (AMD EPYC)."]}}